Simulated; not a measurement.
{"formula": "SrCaSi2", "space_group": "Pmc2_1", "property": "plasma frequency and Fermi velocity", "method": {"name": "r²SCAN", "program": "The DFT code and BoltzTraP2 26.3.1", "known_error": "In our tests on 28 metals, its plasma frequencies missed the measured ones by 13% in the median and were mostly too high, most of all in the magnets Fe and FeSn, at 1.7 and 2.6 times the measured."}, "notes": ["BoltzTraP2 interpolated the bands from 450 irreducible k-points. The sums over the Fermi surface are at 300 K, without spin–orbit coupling. The plasma frequency is Drude's, unscreened. All electrons are taken to have one mean free path λ, which isn't calculated. Correlations that make electrons heavier are left out."], "caution": "The crystal's structure or ground state is in some doubt; see the notes after the results.", "values": {"plasma_frequency_eV": 2.05, "rms_fermi_velocity_1e5_m_per_s": 3.72, "resistivity_times_mean_free_path_1e-16_ohm_m2": 49.8, "lowest_plasma_frequency_eV": 1.57, "highest_plasma_frequency_eV": 2.5, "resistivity_times_mean_free_path_along_best_axis_1e-16_ohm_m2": 34.4, "resistivity_times_mean_free_path_along_worst_axis_1e-16_ohm_m2": 68.7}, "structure": {"cell": {"a": 3.974, "b": 5.983, "c": 8.65}, "sites": [["Sr", "2a", 0, 0.1375, 0], ["Ca", "2b", 0.5, 0.3623, 0.362], ["Si", "2a", 0, 0.3697, 0.6445], ["Si", "2b", 0.5, 0.1517, 0.713]], "relaxed_in": "r²SCAN", "starting_structure": "a calculated one from the Alexandria database"}, "ground_state": {"method": "r²SCAN", "program": "dft", "energy_above_hull_meV_per_atom": 25, "magnetic_order": "none"}, "notes_on_the_results": {"notes": ["The plasma frequency is 2.50 eV along a, 1.98 along c and 1.57 along b, with a root mean square of 2.05. On their own k-mesh, these sums have 0.30 states per eV and atom at the Fermi level.", "The resistivity times λ is 34.4 × 10⁻¹⁶ Ω m² along a, 60.3 along c and 68.7 along b, with a harmonic mean of 49.8.", "The remaining notes are on the crystal's structure and ground state.", "Another structure of this formula, one from OQMD in space group Amm2, lies 11 meV per atom below the crystal."]}, "run_times": {"this_property": ["r²SCAN single point with band energies (8 atoms, 210 k-points, bands at 75 k-points): 16 s on 4 vCPUs (AMD EPYC).", "r²SCAN single point with band energies, 4 runs (8 atoms, 210 k-points): from 8 s (bands at 177 k-points) to 16 s (bands at 320 k-points) on 16 vCPUs (AMD EPYC), summing to 52 s.", "BoltzTraP2, band interpolation and Boltzmann transport, 3 runs (8 atoms, 6 bands): from 3 s (75 irreducible k-points) to 4 s (450 irreducible k-points) on 4 vCPUs (AMD EPYC), summing to 10 s.", "Together these used 16 vCPU-minutes."]}}